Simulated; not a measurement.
{"formula": "AgVP2Se6", "space_group": "P1", "property": "lattice thermal conductivity", "of": {"temperature_K": 300}, "method": {"name": "the phonons' Boltzmann equation with three-phonon, four-phonon and isotope scattering but none by spins, and wave-like tunnelling between branches, on forces from r²SCAN+rVV10", "program": "The DFT code, phono3py 4.13 and FourPhonon 1.3, with our own scripts for the force constants", "known_error": "In our tests near 300 K, some in PBEsol, crystals that were too anharmonic for this method or had imaginary modes came out at 0.3 to 4 times the measured value."}, "notes": ["The forces are those of the ferromagnetic state that was calculated, at 0 K. Heat that the spins carry is left out, and so is their scattering of phonons. That scattering would lower the lattice's part, above all where the spins are disordered. In our test at 300 K, MnF₂, MnO and MnTe, and NiO and Fe₂O₃ with a U, came out at 0.7 to 1.4 times their measured conductivities, but Cr₂O₃ at 3.4 times.", "An element's sites are numbered in the order in which the structure lists them.", "Wavevectors q are in the reciprocal axes of the conventional cell.", "The remaining notes are on the crystal's structure and ground state.", "Without a U, the gap in r²SCAN+rVV10 of a compound with moments on an open d shell can be several times too narrow.", "r²SCAN+rVV10 can choose the wrong magnetic order, or give one to a crystal that really has none."], "caution": "Some of these results are doubtful; see the notes after them.", "values": {"conductivity_W_per_m_K": null}, "structure": {"cell": {"a": 6.313, "b": 6.318, "c": 7.022, "alpha": 81.91, "beta": 73.29, "gamma": 60.95}, "sites": [["Ag", "1a", 0, 0, 0], ["V", "1a", 0.6994, 0.7005, 0.9998], ["P", "1a", 0.3044, 0.3454, 0.1645], ["P", "1a", 0.3992, 0.3553, 0.8364], ["Se", "1a", 0.08, 0.3854, 0.7493], ["Se", "1a", 0.3068, 0.9992, 0.2553], ["Se", "1a", 0.4654, 0.6709, 0.7554], ["Se", "1a", 0.5928, 0.3883, 0.2455], ["Se", "1a", 0.7404, 0.0046, 0.7371], ["Se", "1a", 0.9214, 0.657, 0.2596]], "relaxed_in": "r²SCAN+rVV10", "starting_structure": "a measured one from the Crystallography Open Database"}, "ground_state": {"method": "r²SCAN+rVV10", "program": "dft", "energy_above_hull_meV_per_atom": 0, "magnetic_order": "ferromagnetic", "kind_of_order_is_decided_in_this_method": false}, "notes_on_the_results": {"notes": ["The conductivity isn't settled, since at 300 K the calculated widths of its phonons are on average 8.3% of their frequencies, and we trust this perturbation theory only up to 8%. The fitted force constants give no imaginary phonon.", "Much of the heat would pass by tunnelling between modes, which this method overestimates in a crystal of weakly bound layers, chains or molecules. The solution itself came to 0.62 W/(m K), as a mean over directions. That and the figures below may be far off, and count as no values. In our tests, crystals that were too anharmonic mostly came out at 0.4 to 0.9 times their measured conductivities, but CuI at 4 times. The force constants were fitted to the forces in 70 randomly displaced supercells, with Born charges found by perturbation theory with PBEsol+U, on the crystal as relaxed in that, with a U of 2.4 eV on V.", "By direction, the solution came to 0.73 W/(m K) along a, 0.76 along b and 0.41 along c, and its principal values are 0.38, 0.73 and 0.76. The lowest lies 1° from the normal to a and b. These values by direction aren't settled, since the mesh of phonons is too coarse for them.", "The heat capacity is 1.61 MJ/(m³ K). In displacements as large as classical thermal motion's, the cubic forces are 18% of the harmonic ones. The strongest bonds set that figure, which says little of a loosely held atom. Over all the modes, most of which carry little heat, the phonons' widths are on average 8.3% of their frequencies. Four-phonon collisions make 25% of the scattering of those that carry the heat.", "Half of the heat is carried by phonons below 23 cm⁻¹, and nine tenths below 91, in a spectrum that reaches 495 and whose widest gap runs from 314 to 418. Half is carried by free paths of over 35 nm, in modes that hold 0.19% of the heat capacity. Half is carried by phonons that are faster than 1.8 km/s, and half by those that live longer than 14 ps. These medians follow whichever modes still carry the heat, so more scattering can raise them.", "By frequency, in steps of 20 cm⁻¹ from zero, the shares of the heat are 41, 38, 4, 6, 3, 2 and 2%, with 4% above 140. By branch, counted from the lowest at each wavevector, the first 6 carry 25, 28, 27, 1, 2 and 4%, and the other 24 together 12%.", "These are the 8 modes with the largest shares of the heat on this mesh of 1,089 wavevectors, each with its number of equivalent wavevectors, its frequency, speed and lifetime, and their joint share: branch 3 at q = (0, 0, 1/9), ×2, 14 cm⁻¹, 2.5 km/s, 55 ps, 4.2%; branch 2 at q = (0, 0, 1/9), ×2, 8 cm⁻¹, 1.3 km/s, 170 ps, 3.9%; branch 3 at q = (0, 1/11, 0), ×2, 23 cm⁻¹, 4.1 km/s, 19 ps, 3.8%; branch 2 at q = (1/11, 1/11, 0), ×2, 13 cm⁻¹, 2.2 km/s, 50 ps, 3.0%; branch 3 at q = (1/11, 0, 0), ×2, 23 cm⁻¹, 4.1 km/s, 14 ps, 2.7%; branch 3 at q = (1/11, 0, 1/9), ×2, 24 cm⁻¹, 3.9 km/s, 14 ps, 2.6%; branch 1 at q = (1/11, 1/11, 1/9), ×2, 12 cm⁻¹, 2.0 km/s, 51 ps, 2.4%; branch 3 at q = (0, 1/11, −1/9), ×2, 25 cm⁻¹, 3.8 km/s, 16 ps, 2.3%. The modes nearest Γ also stand for the longer waves that the mesh misses, so their shares, and those of the lowest frequencies, depend on the mesh. The four-phonon rates are sampled at random, so the lifetime and share of a mode that is scattered mostly that way can be far off.", "It would be 32% higher without four-phonon scattering, the same with one isotope of each element, and 1% higher by relaxation times. Tunnelling between modes gives 24% of it, or 0.15 W/(m K), which is left out of the shares of the heat above. Our own correction for the longest sound waves, which phono3py's mesh samples poorly, gives 16% of the conductivity. In grains of 100 nm, whose walls scatter every phonon, it is 0.48 W/(m K), or 77% as much. Of the heat in those grains, tunnelling aside, half is carried below 25 cm⁻¹ and nine tenths below 118, and the lowest three branches carry 72%. Tunnelling isn't calculated again for the mean values without four-phonon scattering, with one isotope of each element and in grains, but is held at 0.15 W/(m K).", "By the fitted force constants, the lowest optical mode at Γ is 42 cm⁻¹, moving the atoms mostly along c, with 67% of its kinetic energy on Ag and 27% on Se; and the lowest mode of the waves that double the cell, at q = (0, 0, 1/2), is 19 cm⁻¹, with 64% of its kinetic energy on Se (11% on Se1 and 11% on Se5) and 21% on Ag. Under 40 cm⁻¹ the fit can be off by tens of cm⁻¹, and can hide a weak instability.", "At 300 K its phonons are strongly damped. Heat then also shifts their frequencies, which is left out, and can change the value by a third or more.", "A separate calculation of its harmonic spectrum, by frozen waves, found no imaginary mode at its own wavevectors.", "The remaining notes are on the crystal's structure and ground state.", "The crystal's relaxation began in space group C2 with 10 atoms in the primitive cell, and didn't keep that symmetry.", "The magnetic order is undecided, since an order that lay near or below parallel spins in rougher runs has no final run on this structure."]}, "run_times": {"this_property": ["Drawing of randomly displaced supercells: 5 s on 4 vCPUs (AMD EPYC).", "r²SCAN+rVV10 single point, 72 runs (spin-polarised): from 1.9 min (120 atoms, 3 k-points) to 16 min (200 atoms, 3 k-points) on 16 vCPUs, summing to 5.8 h.", "r²SCAN+rVV10 single point, 2 runs (200 atoms, 8 k-points, spin-polarised): 11 to 15 min each on 32 vCPUs (Intel Xeon).", "PBEsol+U single point, 4 runs (spin-polarised): from 22 s (10 atoms, 180 k-points) to 2.5 min (40 atoms, 72 k-points) on 16 vCPUs (AMD EPYC), summing to 3.9 min.", "PBEsol+U search for the lowest filling of the orbitals (40 atoms, 6 k-points, spin-polarised, light settings): 2.2 min on 16 vCPUs (AMD EPYC).", "PBEsol+U relaxation, 2 runs (40 atoms, spin-polarised): 2.5 min (48 k-points, 2 steps) and 3.6 min (24 k-points, 9 steps) on 16 vCPUs (AMD EPYC).", "PBEsol+U single point with band energies, 3 runs (10 atoms, 180 k-points, spin-polarised): from 23 s (bands at 15 k-points) to 55 s (bands at 316 k-points) on 16 vCPUs (AMD EPYC), summing to 1.8 min.", "PBEsol+U DFPT permittivity and Born charges with their ground state (10 atoms, 180 k-points, 800-point k-mesh for the field's response in a reduced basis, spin-polarised): 33 min on 32 vCPUs (AMD EPYC).", "phono3py and FourPhonon, phonon Boltzmann transport with three-phonon scattering and randomly sampled four-phonon processes, after a fit of force constants to given forces (10 atoms, 1,089 three-phonon q-points): 19 min on 16 vCPUs (AMD EPYC).", "Together these used 134 vCPU-hours."]}}